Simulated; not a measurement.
{"formula": "CsBi2", "space_group": "Fd-3m", "property": "formation and cohesive energy", "units": {"formation energy": "eV per atom", "cohesive energy": "eV per atom"}, "notes": ["These energies are for 0 K, without zero-point motion, and without spin–orbit coupling unless their method names it.", "The starting structure is a calculated one from the Materials Project, with 6 atoms in the primitive cell.", "A method without structure_from relaxed the crystal itself. Its time sums all of its runs on this crystal, with any search of magnetic orders. A method with structure_from starts from that ground state, whose runs its time leaves out, and so does one with relaxed_again_from, which then relaxes the crystal by its own method. Runs on elements and free atoms, which many crystals share, are mostly left out too. Machines differ, so like runs' times can differ severalfold. K-points are counted before symmetry."], "calculated": {"the local density approximation": [{"method": "LDA", "program": "our DFT code", "notes": ["Its PAW files were made for PBE, and in tests two programs' LDA formation energies typically differed by 0.01 eV per atom, and by 0.02 in oxides."], "values": {"formation energy": -0.39}, "vCPU_hours": 0.04, "longest_run": "Our DFT code, LDA relaxation (6 atoms, 6×6×6 k-mesh, 5 steps): 6 s on 4 vCPUs (AMD EPYC)"}], "GGAs": [{"method": "AM05", "program": "VASP 6.6.1", "values": {"formation energy": -0.318}}, {"method": "BLYP", "program": "our DFT code", "values": {"formation energy": -0.27}, "vCPU_hours": 0.44, "longest_run": "Our DFT code, PBEsol single point (6 atoms, 28×28×28 k-mesh): 4.2 min on 4 vCPUs (Intel Xeon)"}, {"method": "PBE", "program": "our DFT code", "values": {"formation energy": -0.313}, "vCPU_hours": 0.38, "longest_run": "Our DFT code, PBEsol single point (6 atoms, 29×29×29 k-mesh): 2.3 min on 4 vCPUs (Intel Xeon)"}, {"method": "PBEsol", "program": "our DFT code", "values": {"formation energy": -0.349}, "vCPU_hours": 0.039, "longest_run": "Our DFT code, PBEsol relaxation (6 atoms, 6×6×6 k-mesh, 5 steps): 7 s on 4 vCPUs (AMD EPYC)"}, {"method": "revPBE", "program": "our DFT code", "values": {"formation energy": -0.274}, "vCPU_hours": 0.38, "longest_run": "Our DFT code, PBEsol single point (6 atoms, 29×29×29 k-mesh): 2.9 min on 4 vCPUs (Intel Xeon)"}, {"method": "RPBE", "program": "our DFT code", "values": {"formation energy": -0.261}, "vCPU_hours": 0.38, "longest_run": "Our DFT code, PBEsol single point (6 atoms, 29×29×29 k-mesh): 2.7 min on 4 vCPUs (Intel Xeon)"}], "GGAs with dispersion forces": [{"method": "BEEF-vdW", "program": "VASP 6.6.1", "values": {"formation energy": -0.315}}, {"method": "optB86b-vdW", "program": "VASP 6.6.1", "values": {"formation energy": -0.395}}, {"method": "optB88-vdW", "program": "VASP 6.6.1", "values": {"formation energy": -0.397}}, {"method": "PBE+D3", "program": "our DFT code", "values": {"formation energy": -0.328}, "vCPU_hours": 0.078, "longest_run": "Our DFT code, PBE+D3 single point (12 atoms, 108 k-points, spin-polarised, light settings): 11 s on 4 vCPUs (AMD EPYC)"}, {"method": "rev-vdW-DF2", "program": "VASP 6.6.1", "values": {"formation energy": -0.374}}, {"method": "revPBE+D3", "program": "our DFT code", "values": {"formation energy": -0.28}, "vCPU_hours": 0.083, "longest_run": "Our DFT code, revPBE+D3 single point (12 atoms, 108 k-points, spin-polarised, light settings): 15 s on 4 vCPUs (AMD EPYC)"}, {"method": "rVV10", "program": "VASP 6.6.1", "values": {"formation energy": -0.375}}, {"method": "vdW-DF-cx", "program": "VASP 6.6.1", "values": {"formation energy": -0.396}}, {"method": "vdW-DF2", "program": "VASP 6.6.1", "values": {"formation energy": -0.34}}, {"method": "vdW-DF3-opt2", "program": "VASP 6.6.1", "values": {"formation energy": -0.382}}], "meta-GGAs": [{"method": "LAK", "program": "VASP 6.6.1", "values": {"formation energy": -0.321}}, {"method": "MS2", "program": "VASP 6.6.1", "values": {"formation energy": -0.341}}, {"method": "revTPSS", "program": "VASP 6.6.1", "notes": ["In our tests this functional took one or more elements, which it isn't run on, to energies that seem too low by over 0.1 eV per atom. A compound could do the same."], "values": {"formation energy": -0.37}}, {"method": "r²SCAN", "program": "our DFT code", "values": {"formation energy": -0.374, "cohesive energy": 2.12}, "vCPU_hours": 0.61, "longest_run": "Our DFT code, PBEsol single point (6 atoms, 29×29×29 k-mesh): 2.1 min on 4 vCPUs (Intel Xeon)"}, {"method": "r²SCAN", "program": "VASP 6.6.1", "values": {"formation energy": -0.375, "cohesive energy": 2.12}}, {"method": "r²SCAN+D3", "program": "our DFT code", "values": {"formation energy": -0.383}, "vCPU_hours": 0.12, "longest_run": "Our DFT code, r²SCAN+D3 single point (12 atoms, 108 k-points, spin-polarised, light settings): 19 s on 4 vCPUs (AMD EPYC)"}, {"method": "r²SCAN+D4", "program": "our DFT code", "values": {"formation energy": -0.367}, "vCPU_hours": 0.41, "longest_run": "Our DFT code, PBEsol single point (6 atoms, 30×30×30 k-mesh): 2.8 min on 4 vCPUs (Intel Xeon)"}, {"method": "r²SCAN+rVV10", "program": "our DFT code", "values": {"formation energy": -0.411, "cohesive energy": 2.37}, "vCPU_hours": 0.8, "longest_run": "Our DFT code, PBEsol single point (6 atoms, 30×30×30 k-mesh): 2.3 min on 4 vCPUs (Intel Xeon)"}, {"method": "SCAN", "program": "VASP 6.6.1", "values": {"formation energy": -0.375}}, {"method": "r²SCAN+rVV10, corrected for spin–orbit coupling", "program": "our DFT code", "structure_from": "r²SCAN+rVV10", "spin_orbit_shift_from": {"formation energy": "r²SCAN+rVV10+SOC in our DFT code"}, "values": {"formation energy": -0.454}, "vCPU_hours": 0.088, "longest_run": "Our DFT code, r²SCAN+rVV10+SOC single point with density of states (6 atoms, 8×8×8 k-mesh, 16×16×16 k-mesh for the density of states): 79 s on 4 vCPUs (Intel Xeon)"}, {"method": "r²SCAN, corrected for spin–orbit coupling", "program": "our DFT code", "structure_from": "r²SCAN", "spin_orbit_shift_from": {"formation energy": "r²SCAN+SOC in our DFT code"}, "values": {"formation energy": -0.416}, "vCPU_hours": 0.078, "longest_run": "Our DFT code, r²SCAN+SOC single point with density of states (6 atoms, 8×8×8 k-mesh, 16×16×16 k-mesh for the density of states): 70 s on 4 vCPUs (Intel Xeon)"}], "hybrid functionals": [{"method": "B3LYP", "program": "our DFT code", "values": {"formation energy": -0.259}, "vCPU_hours": 1.4, "longest_run": "Our DFT code, PBEsol single point (6 atoms, 29×29×29 k-mesh): 5.8 min on 4 vCPUs (Intel Xeon)"}, {"method": "HSE06", "program": "our DFT code", "values": {"formation energy": -0.304}, "vCPU_hours": 0.86, "longest_run": "Our DFT code, PBEsol single point (6 atoms, 29×29×29 k-mesh): 2.1 min on 4 vCPUs (Intel Xeon)"}, {"method": "HSE06+D3", "program": "our DFT code", "values": {"formation energy": -0.369}, "vCPU_hours": 0.54, "longest_run": "Our DFT code, HSE06+D3 relaxation (6 atoms, 4×4×4 k-mesh, 4 steps): 48 s on 16 vCPUs (AMD EPYC)"}, {"method": "HSEsol", "program": "our DFT code", "values": {"formation energy": -0.334}, "vCPU_hours": 0.39, "longest_run": "Our DFT code, HSEsol relaxation (6 atoms, 4×4×4 k-mesh, 4 steps): 61 s on 16 vCPUs (AMD EPYC)"}, {"method": "PBE0", "program": "our DFT code", "values": {"formation energy": -0.296}, "vCPU_hours": 0.8, "longest_run": "Our DFT code, PBEsol single point (6 atoms, 29×29×29 k-mesh): 2.5 min on 4 vCPUs (Intel Xeon)"}, {"method": "r²SCAN0", "program": "our DFT code", "values": {"formation energy": -0.328}, "vCPU_hours": 0.79, "longest_run": "Our DFT code, PBEsol single point (6 atoms, 29×29×29 k-mesh): 2.1 min on 4 vCPUs (Intel Xeon)"}, {"method": "r²SCANh", "program": "our DFT code", "values": {"formation energy": -0.355}, "vCPU_hours": 0.78, "longest_run": "Our DFT code, PBEsol single point (6 atoms, 29×29×29 k-mesh): 2.1 min on 4 vCPUs (Intel Xeon)"}, {"method": "HSE06, corrected for spin–orbit coupling", "program": "our DFT code", "structure_from": "HSE06", "spin_orbit_shift_from": {"formation energy": "r²SCAN+SOC in our DFT code"}, "values": {"formation energy": -0.346}, "vCPU_hours": 0.089, "longest_run": "Our DFT code, r²SCAN+SOC single point with density of states (6 atoms, 8×8×8 k-mesh, 16×16×16 k-mesh for the density of states): 80 s on 4 vCPUs (Intel Xeon)"}]}, "without_a_value": [{"methods": ["OFR2 in VASP"], "why": "Our set-up doesn't run it."}]}